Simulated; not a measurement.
{"formula": "YCoH4", "space_group": "Cmcm", "property": "relaxed structure and formation energy", "method": {"name": "r²SCAN", "program": "dft", "known_error": "On compounds other than oxides and halides in our tests, it missed measured formation enthalpies by 0.06 eV per atom and volumes by 1.6% on average. Its competing phases and elements may have used any of our builds. Put on one zero, their energies agreed within 0.13 meV per atom in nine of ten, but about one magnetic run in fifty ended in another state."}, "notes": ["A learned potential took the relaxation's first steps, and DFT finished it. No distortion of lower symmetry was looked for, except any that an order of spins or orbitals brings, so the crystal may be unstable against one.", "The hull is built from a list of measured and predicted phases of these elements, in the same method. Most of those were relaxed by a learned potential and then loosely by DFT, which in a few left the potential's cell as it was.", "In our tests the cohesive energies of 22 transition metals missed by 0.4 eV per atom on average, and a compound carries its elements' errors in proportion.", "The formation energy leaves out zero-point energy, which matters with so much hydrogen.", "A label such as H1 counts that element's sites, in the structure's order.", "Our list of phases has no other structure of this formula, so none was compared.", "A non-collinear magnetic order, of which none was calculated, may be lower.", "Its gap is called direct or indirect in the zone of the magnetic cell, which is twice as large as the crystal's primitive cell and folds its bands.", "r²SCAN can choose the wrong magnetic order, or give one to a crystal that really has none."], "caution": "Some of these results are doubtful; see the notes after them.", "values": {"formation_energy_eV_per_atom": -0.533, "energy_above_hull_meV_per_atom": 0, "cohesive_energy_eV_per_atom": 3.56, "band_gap_eV": 0.11, "gap_is_direct": false, "least_direct_gap_eV": 0.27, "density_g_per_cm3": 5.11, "volume_Å3_per_atom": 8.22, "magnetic_order": "antiferromagnetic", "kind_of_order_is_decided_in_this_method": true, "net_moment_μB_per_formula_unit": 0.0, "dimensions_of_bonding": 3, "is_polar": false, "nearest_neighbours_Å": {"Co–H": 1.63, "Y–H": 2.26}, "neighbours": {"Y": "13 H at 2.26 to 2.65 Å, 7 Co (4 at 3.00, 1 at 3.13 and 2 at 3.22 Å) and 2 Y at 3.58 Å", "Co": "6 H (4 at 1.63 and 2 at 1.79 Å) and 7 Y (4 at 3.00, 1 at 3.13 and 2 at 3.22 Å) [CoH₆ octahedron, uneven bonds, angles 87 to 93°]", "H1": "2 Co at 1.63 Å (180° apart) and 4 Y at 2.65 Å", "H2": "2 Co at 1.79 Å (177° apart) and 3 Y (2 at 2.42 and 1 at 2.62 Å)", "H3": "1 Co at 1.63 Å and 3 Y (2 at 2.26 and 1 at 2.33 Å)"}, "shortest_distances_of_other_pairs_Å": {"Co–Co": 3.26}, "lowest_mixture_of_other_formulas": [{"formula": "YH3", "space_group": "P6_3cm", "share_of_atoms": 0.444, "formation_energy_eV_per_atom": -0.714, "structure_is_from": "the Materials Project"}, {"formula": "YCoH6", "space_group": "R-3m", "share_of_atoms": 0.444, "formation_energy_eV_per_atom": -0.405, "structure_is_from": "Alexandria"}, {"formula": "Co", "share_of_atoms": 0.111}], "energy_above_that_mixture_meV_per_atom": -35}, "structure": {"cell": {"a": 3.582, "b": 11.611, "c": 4.742}, "sites": [["Y", "4c", 0, 0.3663, 0.25], ["Co", "4c", 0, 0.0965, 0.25], ["H", "4a", 0, 0, 0], ["H", "4c", 0, 0.5918, 0.25], ["H", "8f", 0, 0.193, 0.0007]], "relaxed_in": "r²SCAN", "before_relaxation": {"source": "a calculated one from the Alexandria database", "space_group": "Cmcm", "cell": {"a": 3.591, "b": 11.494, "c": 4.696}, "sites": [["Y", "4c", 0, 0.3681, 0.25], ["Co", "4c", 0, 0.0973, 0.25], ["H", "4a", 0, 0, 0], ["H", "4c", 0, 0.5911, 0.25], ["H", "8f", 0, 0.1928, 0.0029]]}}, "notes_on_the_results": {"notes": ["Through its 13 H, Y shares faces with 4 Y and 6 Co, edges with 4 Y and 1 Co, and corners with 6 Y. Through its 6 H, Co shares faces with 6 Y, an edge with 1 Y, and corners with 4 Co (Co–H–Co 177 to 180°).", "The formation energy is relative to hcp Y (ferromagnetic in r²SCAN, unlike the real metal; the moments lower that metal by about 40 meV per Y atom), ferromagnetic fcc Co (lower in r²SCAN than its usual form) and H₂ molecules.", "The relaxed crystal is itself among the listed phases, one from Alexandria.", "Calculated moments can open a gap as narrow as this crystal's in one that is really a metal, as r²SCAN's do in TaSe₂, though a real gap may also be wider."]}, "run_times": {"relaxation_and_ground_state": ["The learned potential PET-OMat, first guess at the structure, which DFT may not use (12 atoms): 9 s on 4 vCPUs (Intel Xeon).", "r²SCAN single point, 5 runs (12 atoms): from 6 s (320 k-points, light settings) to 19 s (320 k-points, spin-polarised, light settings) on 4 vCPUs (Intel Xeon), summing to 70 s.", "r²SCAN single point, 10 runs (spin-polarised): from 8 s (24 atoms, 160 k-points, light settings) to 34 s (24 atoms, 192 k-points, light settings) on 16 vCPUs, summing to 2.5 min.", "r²SCAN relaxation, 4 runs (spin-polarised): from 10 s (12 atoms, 200 k-points, 7 steps) to 18 s (24 atoms, 200 k-points, 6 steps) on 16 vCPUs (AMD EPYC), summing to 57 s.", "r²SCAN single point with band energies, 3 runs (24 atoms, 200 k-points, spin-polarised): from 7 s (bands at 10 k-points) to 23 s (bands at 199 k-points) on 16 vCPUs (AMD EPYC), summing to 41 s.", "Together these used 71 vCPU-minutes."]}}